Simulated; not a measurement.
{"formula": "Zn3In2S6", "space_group": "P3m1", "property": "relaxed structure and ground state", "method": {"name": "PBE+D3", "program": "dft", "in_general": "The crystal is relaxed with density functional theory in a plane-wave PAW code, using PBE+D3, with spin. That is PBE, a GGA functional, with the D3(BJ) correction for dispersion forces. DFT starts from a learned potential's guess (PET-MAD or PET-OMat) where that lies near the starting structure, and from the starting structure too where the guess goes far. A few collinear magnetic orders are tried wherever a moment survives, and the relaxation keeps the starting symmetry unless such an order lowers it. All this is at 0 K, for perfectly ordered crystals, without zero-point energy, spin–orbit coupling or a Hubbard U."}, "structure": {"cell": {"a": 3.863, "c": 18.154}, "sites": [["Zn", "1a", 0, 0, 0], ["Zn", "1a", 0, 0, 0.4214], ["Zn", "1b", "1/3", "2/3", 0.5891], ["In", "1b", "1/3", "2/3", 0.1849], ["In", "1c", "2/3", "1/3", 0.7954], ["S", "1a", 0, 0, 0.242], ["S", "1a", 0, 0, 0.5549], ["S", "1a", 0, 0, 0.8759], ["S", "1b", "1/3", "2/3", 0.0457], ["S", "1b", "1/3", "2/3", 0.3831], ["S", "1b", "1/3", "2/3", 0.7223]], "relaxed_in": "PBE+D3", "starting_structure": "a calculated one from the Materials Project", "before_relaxation": {"space_group": "P3m1", "cell": {"a": 3.906, "c": 18.784}, "sites": [["Zn", "1a", 0, 0, 0], ["Zn", "1a", 0, 0, 0.4266], ["Zn", "1b", "1/3", "2/3", 0.5981], ["In", "1b", "1/3", "2/3", 0.1764], ["In", "1c", "2/3", "1/3", 0.8028], ["S", "1a", 0, 0, 0.2313], ["S", "1a", 0, 0, 0.5636], ["S", "1a", 0, 0, 0.8804], ["S", "1b", "1/3", "2/3", 0.0429], ["S", "1b", "1/3", "2/3", 0.3894], ["S", "1b", "1/3", "2/3", 0.7323]]}}, "values": {"volume_Å3_per_atom": 21.33, "density_g_per_cm3": 4.37, "formation_energy_eV_per_atom": -0.659, "band_gap_eV": 0.14, "least_direct_gap_eV": 0.14, "magnetic_order": "none"}, "notes_on_the_results": {"notes": ["Relaxed Zn₃In₂S₆: space group P3m1, 11 atoms in the primitive cell, 21.33 Å³ per atom, 4.37 g/cm³", "Neighbours: Zn1, Zn2 and Zn3 have 4 S at 2.25 to 2.42 Å [ZnS₄ tetrahedron, angles 106 to 113°]. In1 has 4 S (3 at 2.46 and 1 at 2.53 Å) [InS₄ tetrahedron, angles 103 to 115°]. In2 has 6 S (3 at 2.60 and 3 at 2.67 Å) [InS₆ octahedron, angles 85 to 96°]. S1 has 3 In at 2.46 Å. S2 has 4 Zn (3 at 2.31 and 1 at 2.42 Å). S3 and S6 have 1 Zn at 2.25 to 2.42 Å and 3 In at 2.60 to 2.67 Å. S4 has 3 Zn at 2.38 Å and 1 In at 2.53 Å. S5 has 3 Zn at 2.34 Å. The shortest Zn–Zn distance is 3.77 Å and In–In 3.86 Å.", "The strongest bonds, judged by their lengths, form layers, and the shortest contact between those is Zn–S at 3.26 Å.", "DFT ends in this structure both from the starting structure and from a learned potential's guess.", "Formation energy: −0.659 eV per atom, from hcp Zn (space group P6_3/mmc), fcc In (space group Fm-3m, not its usual form) and orthorhombic S₈ (space group Fddd).", "Magnetism: no moments survive from a start with parallel spins.", "Band gap (PBE+D3): 0.14 eV, direct, at Γ. The valence bands are as high at A, to within 0.01 eV."]}, "run_times": {"this_calculation": ["PBE+D3 single point, 6 runs (11 atoms): from 8 s (98 k-points, light settings) to 15 s (200 k-points) on 4 vCPUs (Intel Xeon), summing to 69 s.", "PBE+D3 relaxation, 4 runs (11 atoms): from 8 s (36 k-points, 3 steps) to 43 s (200 k-points, 7 steps) on 4 vCPUs (Intel Xeon), summing to 91 s.", "PBE+D3 single point with band energies, 2 runs (11 atoms, 144 k-points): 10 s (bands at 12 k-points) and 26 s (bands at 79 k-points) on 4 vCPUs (Intel Xeon).", "s-dftd3, D3 dispersion energies at several volumes (11 atoms): 1 s on 4 vCPUs (AMD EPYC).", "Together these used 13 vCPU-minutes."]}}